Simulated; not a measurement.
{"fragment": "C", "formula": "C", "covered_by": "I*, 6 in the cell, or 6.0 a nm²", "face": "Rh(111)", "about": "Part of a network of reactions for the thermal atomic layer deposition of Rh on itself. The slab was cut from the crystal at rev-vdW-DF2's lattice (a = 3.811 Å), and is 6.6 Å thick, with its lowest 50% of atoms held. In rev-vdW-DF2's tests of this slab with Cl, CO and an adatom, a finer k-mesh than the energies' moved an energy of adsorption by up to 0.01 eV (0.6%), a wider cell (where the site was the same) by 0.04 eV (2.1%), and more held layers by 0.06 eV (3.0%), where the percentages are of those energies' mean size. The clean slab has no moment in rev-vdW-DF2, but r²SCAN+rVV10 has a magnetic state that is 3 meV an atom lower, which isn't used.", "method": "Plane-wave PAW DFT in our DFT code. rev-vdW-DF2 made the structures and vibrations, from starts that learned potentials proposed, and r²SCAN+rVV10, optB88-vdW and RPBE are single points on those structures. optB88-vdW is close kin to rev-vdW-DF2, so their agreement shows little. RPBE has no dispersion, so it binds large fragments too weakly, to the slab and to each other. A star marks what is adsorbed. Energies are electronic, with no zero-point energy unless they say so. PET-MAD ran with D3 dispersion. The slab is Rh64, with its lowest 32 atoms held, in a cell of 1.01 nm² by 22.5 Å, with a dipole correction. Its k-mesh is 2×2 shifted for structures and 3×3 shifted for energies, which are extrapolated from a Gaussian smearing of 0.2 eV. Each energy had a search for lower electronic states. rev-vdW-DF2's also tested for a magnet, and the other methods have spin only where it found one. In a bond or a structure the slab's atoms are marked (s) and the layer's (l), and z is from the slab's highest atom under the layer alone. Atoms count as bonded within 1.22 times the sum of their covalent radii plus 0.1 Å, and hollows of different stacking aren't told apart. Wavenumbers are with the slab held still, so by the reduced mass the stretch of a bond to one of its atoms is too low, by up to about half where that atom is much the lighter. The layer is held still too, so the stretch of a heavy atom's bond to one of its light atoms can be several times too low. The layer's copies are spectators, and whatever the equation names is added to them. Every structure has that same count, which stay whole on the slab but are arranged anew, and its energy is taken against the layer alone, as its own search arranged it, which needn't be the lowest way. What is added can squeeze the spectators into the rest of a small cell, which can cost more than on a wide face at this coverage. Only a metal atom that is added, bare or in a complex, may bond to spectators, and not if one of its ligands is their like. Any other bond to one counts as another species, and so as another step. Whether such a layer would form, or last at a process's temperature, isn't tested here.", "the_layer_alone_in_rev-vdW-DF2": {"copies_by_their_bonds": {"I to 3 Rh": 4, "I to 1 Rh": 1, "I to 2 Rh": 1}}, "known_errors": ["Against 9 binding energies of H, O and small molecules on Ru, Rh and Ir, derived from measurements, the mean absolute error was 0.33 eV (29% of the mean size) in rev-vdW-DF2, 0.49 (43%) in r²SCAN+rVV10, 0.33 (29%) in optB88-vdW and 0.29 (25%) in RPBE. In rev-vdW-DF2, all of them were too strong. RPBE's error is mostly that of NH₃ and two alkanes, which it binds too weakly or not at all. In rev-vdW-DF2, 7 differences between them of over 0.2 eV (0.61 on average) were 25% off, and 100% had the right sign. So rev-vdW-DF2 missed our pass mark (0.2 eV and 25%, with differences under 50% off and 85% right in sign). Trends between faces are barely tested. No measured case had a halogen, a precursor or a large ligand, or was on Mo or a compound.", "That check is of clean faces. Among spectators only two values were checked, water's binding among O on Ru and CO's barrier to burning among O on Rh (with 0.44 of a layer, against the measured 0.5), and the mean absolute error was 0.18 eV (20% of the mean size) in rev-vdW-DF2, 0.33 (37%) in r²SCAN+rVV10, 0.18 (21%) in optB88-vdW and 0.27 (30%) in RPBE. These are too few for a pass.", "A lower arrangement may exist. A fragment that is no step's reactant has seldom had such a start.", "Of 161 random states and tops on covered faces, a search twice as long from another seed found one lower by over 0.1 eV for 29 (18%), by 1.12 eV at most, and only a higher one for 25. It found one for 1 of the 2 that had none.", "In 14 random cases with no spin in the narrower cells, VASP's r²SCAN+rVV10 gave the saddles' heights over their two ends within 0.008 eV of this program's on average (1.0% of their mean size), and 0.04 eV at worst."], "search": "The learned potential PET-MAD relaxed 56 starts, and then 32 changes to the lowest. Another learned potential relaxed the lowest again. DFT relaxed 5 of the proposed structures.", "reaction": "CH4(g) → C* + 2 H2(g)", "its_energy_eV": {"covered": {"rev-vdW-DF2": 2.12, "r²SCAN+rVV10": 2.2, "optB88-vdW": 2.16, "RPBE": 2.52, "range": "0.40 eV, 18% of their mean size (0.08 eV without RPBE)", "signs": "agree"}, "clean": {"rev-vdW-DF2": 1.39, "r²SCAN+rVV10": 1.4, "optB88-vdW": 1.47, "RPBE": 1.76}}, "rise_from_the_clean_face_eV": {"rev-vdW-DF2": 0.72, "r²SCAN+rVV10": 0.8, "optB88-vdW": 0.69, "RPBE": 0.76, "range": "0.11 eV, 15% of their mean size (0.11 eV without RPBE)", "signs": "agree"}, "in_rev-vdW-DF2": {"bonded": "C to 3 Rh", "bonded_on_the_clean_face": "C to 3 Rh", "bonds_to_the_slab_Å": {"C1–Rh(s)": [1.84, 1.9, 1.92]}, "bader_charge_e": -0.37, "work_function_eV": {"the_layer_alone": 4.68, "with_it": 4.78}, "wavenumbers_cm-1": "479 516 613", "to_the_nearest_spectators_Å": ["C1–I(l) 3.46", "C1–I(l) 3.60", "C1–I(l) 4.24"], "structure_Å": "C1 0.00 0.00 0.94; Rh(s) -1.30 -0.80 -0.08; Rh(s) 1.49 -0.77 0.01; Rh(s) 0.11 1.64 -0.01; I(l) 2.05 2.48 2.20; I(l) 3.01 -1.58 2.14; I(l) -3.98 0.92 2.09"}, "run_times": ["a search for a fragment's layers with the learned potential PET-MAD (74 atoms): 710 s on 16 vCPUs (AMD EPYC).", "anneals by molecular dynamics, and relaxations with a learned potential, and not DFT (70 atoms): 115 s on one shared H100.", "relaxations with a learned potential, and not DFT, 2 runs (70 to 71 atoms): 1 s each on one shared H100.", "rev-vdW-DF2 relaxation of a slab in our DFT code, 9 runs (70 to 71 atoms): 47 to 115 s each on 16 vCPUs (AMD EPYC).", "rev-vdW-DF2 single point on a slab in our DFT code, with a search for lower electronic states, 3 runs (70 to 71 atoms): 24 to 230 s each on 16 vCPUs (AMD EPYC).", "a search for a fragment's poses with the learned potential PET-MAD (65 atoms): 41 s on 16 vCPUs (AMD EPYC).", "a search for a fragment's poses among spectators with the learned potential PET-MAD (71 atoms): 150 s on 16 vCPUs (Intel Xeon).", "r²SCAN+rVV10 single point on a slab in our DFT code, with a search for lower electronic states, 2 runs (70 to 71 atoms): 101 to 161 s each on 16 vCPUs (AMD EPYC).", "optB88-vdW single point on a slab in our DFT code, with a search for lower electronic states, 2 runs (70 to 71 atoms): 30 to 66 s each on 16 vCPUs (AMD EPYC, Intel Xeon).", "RPBE single point on a slab in our DFT code, with a search for lower electronic states, 2 runs (70 to 71 atoms): 32 to 39 s each on 16 vCPUs (AMD EPYC).", "rev-vdW-DF2 force constants of an adsorbate by finite differences in our DFT code (71 atoms): 85 s on 16 vCPUs (AMD EPYC)."]}